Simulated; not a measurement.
{"formula": "C12H12N4O2S", "space_group": "P-1", "property": "refractive index and optical absorption", "method": {"name": "r²SCAN+rVV10 by independent particles, moved to HSE06's gap, without excitons, local fields, phonons or spin–orbit coupling", "program": "dft", "known_error": "In our tests on three crystals of molecules or rare-gas atoms the refractive index was 6 to 9% too high, partly because their relaxed cells are denser than the measured ones."}, "notes": ["Local fields, which are strong in a molecule or a molecular ion, would lower the index most along its bonds, and can halve the birefringence, though they hardly changed a carbonate's.", "The onsets rest on HSE06's gap, which is too narrow in such crystals, and leave out excitons, which lower a real edge and so take back much of that error, or reverse it. In our two tests, that gap lay 0.3 and 0.4 eV above the measured edge of absorption.", "Coordinates of k are in the reciprocal axes of the conventional cell.", "The remaining notes are on the crystal's structure and ground state.", "In a crystal of molecules, the gap in r²SCAN+rVV10 was typically 35 to 45% narrower than by G₀W₀ in our tests."], "structure": {"cell": {"a": 5.059, "b": 10.549, "c": 11.454, "alpha": 108.1, "beta": 96.97, "gamma": 87.97}, "sites": [["C", "2i", 0.0157, 0.1831, 0.117], ["C", "2i", -0.008, 0.8741, 0.7845], ["C", "2i", 0.0304, 0.4631, 0.6569], ["C", "2i", 0.0646, 0.3853, 0.7359], ["C", "2i", 0.1588, 0.7827, 0.0785], ["C", "2i", 0.2076, 0.1679, 0.3184], ["C", "2i", 0.2121, 0.5628, 0.6686], ["C", "2i", 0.2806, 0.4087, 0.8275], ["C", "2i", 0.377, 0.3068, 0.2269], ["C", "2i", 0.4285, 0.5877, 0.7611], ["C", "2i", 0.461, 0.5096, 0.8405], ["C", "2i", 0.501, 0.2034, 0.5414], ["H", "2i", -0.0304, 0.799, 0.1172], ["H", "2i", 0.0757, 0.6939, 0.2748], ["H", "2i", 0.1404, 0.5532, 0.4129], ["H", "2i", 0.1878, 0.6751, 0.0409], ["H", "2i", 0.1875, 0.6246, 0.6083], ["H", "2i", 0.3094, 0.9098, 0.9889], ["H", "2i", 0.3201, 0.8266, 0.1504], ["H", "2i", 0.3097, 0.3476, 0.8886], ["H", "2i", 0.3165, 0.8253, 0.5017], ["H", "2i", 0.3682, 0.472, 0.0896], ["H", "2i", 0.4657, 0.3101, 0.5618], ["H", "2i", 0.511, 0.1747, 0.6255], ["O", "2i", 0.1864, 0.0109, 0.7], ["O", "2i", 0.3669, 0.9982, 0.8777], ["N", "2i", 0.16, 0.8464, 0.9838], ["N", "2i", 0.2051, 0.2724, 0.1252], ["N", "2i", 0.1903, 0.9643, 0.7872], ["N", "2i", 0.3895, 0.2575, 0.3222], ["S", "2i", 0.2209, 0.11, 0.4455]], "relaxed_in": "r²SCAN+rVV10", "starting_structure": "a measured one from the Crystallography Open Database"}, "values": {"refractive_index_at_long_wavelengths": 1.94, "electronic_permittivity": 3.76, "refractive_index_at_589_nm": 2.07, "refractive_index_at_589_nm_by_polarisation": {"at 50° from a": 1.56, "at 22° from c": 2.23, "at 42° from a": 2.32}, "birefringence_at_long_wavelengths": 0.601, "birefringence_at_589_nm": 0.764, "abbe_number": 7.5, "onset_of_direct_absorption_at_1_per_μm_eV": 3.0, "onset_above_band_gap_eV": 0.03, "onset_of_direct_absorption_at_10_per_μm_eV": 3.13, "direct_absorption_at_589_nm_per_μm": 0, "efficiency_of_an_ideal_solar_cell_0.5_μm_thick_by_direct_absorption_percent": 4.5}, "ground_state": {"method": "r²SCAN+rVV10", "program": "dft", "energy_above_hull_meV_per_atom": 294, "magnetic_order": "none"}, "notes_on_the_results": {"notes": ["Every transition is moved up by 0.71 eV, which makes the least direct gap 3.00 eV, as in HSE06. The band gap in HSE06 is 2.98 eV, and without phonons nothing is absorbed between the two.", "The transition across r²SCAN+rVV10's least direct gap, at a point near k = (−0.47, 0.31, 0.29), is weak: its Kane energy 2|p|²/m is 0.32 eV, as a mean over polarisations. The first transition at that point whose mean Kane energy is 1 eV or more lies 1.97 eV higher.", "Some polarisation reaches 1 per μm at 3.00 eV, and at 3.17 eV all of them do, a spread of 0.17 eV. The first polarisation lies at 30° from c and the last at 45° from b, 89° apart.", "Up to 10 eV, the mean ε₂, smoothed by 0.1 eV, has peaks of 4.2 at 3.4 eV, 5.6 at 5.3 eV and 1.6 at 8.4 eV.", "Sunlight (AM1.5G) offers 2.0 mA/cm² above the band gap of 2.98 eV, of which a film 500 nm thick on a mirror, with no reflection at its front, absorbs 1.8. With only the radiative loss of a perfect absorber with that gap, a film's efficiency would be 4.5%.", "The remaining notes are on the crystal's structure and ground state.", "Its volume ends 9% smaller than in the measured structure from which it began. The calculation leaves out thermal and zero-point expansion."]}, "run_times": {"this_property": ["HSE06 single point with band energies (62 atoms, 20 k-points, bands at 8 k-points): 47 s on 32 vCPUs (Intel Xeon).", "r²SCAN+rVV10 single point with independent-particle optics (62 atoms, 36 k-points, 18-point k-mesh for the optics, 242 bands, k·p interpolation between the k-points): 81 s on 16 vCPUs (Intel Xeon).", "r²SCAN+rVV10 single point with independent-particle optics (62 atoms, 36 k-points, 1 k-point for the optics, 79 empty bands): 36 s on 16 vCPUs (Intel Xeon).", "Together these used 56 vCPU-minutes."]}}